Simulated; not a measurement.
{"formula": "Zn(IO3)2", "space_group": "P2_1", "property": "refractive index and optical absorption", "method": {"name": "r²SCAN by independent particles, moved to HSE06's gap, without excitons, local fields, phonons or spin–orbit coupling", "program": "dft", "known_error": "In our tests on 54 crystals with direct gaps over 1.2 eV, it missed the refractive index measured below the gap by 3% on average, while Abbe numbers were about a quarter too high, and absorption near the edge was often only half the measured."}, "notes": ["Local fields, which are strong in a molecule or a molecular ion, would lower the index most along its bonds, and can halve the birefringence. If p, d or f levels of I form a band edge, spin–orbit coupling mixes them, which can brighten a weak or forbidden transition, though not one that parity forbids, and can shrink the spread between polarisations.", "Coordinates of k are in the reciprocal axes of the conventional cell.", "The remaining notes are on the crystal's structure and ground state.", "The gap in r²SCAN is typically 20 to 30% too narrow, by our tests."], "caution": "Some of these results are doubtful; see the notes after them.", "structure": {"cell": {"a": 5.493, "b": 5.176, "c": 9.42, "beta": 90.47}, "sites": [["Zn", "2a", 0.2312, 0, 0.2449], ["I", "2a", 0.2629, 0.433, 0.5669], ["I", "2a", 0.2698, 0.9139, 0.8995], ["O", "2a", 0.0129, 0.769, 0.3751], ["O", "2a", 0.0929, 0.7167, 0.776], ["O", "2a", 0.1507, 0.7902, 0.066], ["O", "2a", 0.338, 0.2219, 0.419], ["O", "2a", 0.4465, 0.2318, 0.1036], ["O", "2a", 0.4704, 0.2828, 0.6948]], "relaxed_in": "r²SCAN", "starting_structure": "a calculated one from the Materials Project"}, "values": {"refractive_index_at_long_wavelengths": 2.0, "electronic_permittivity": 3.98, "refractive_index_at_589_nm": 2.05, "refractive_index_at_589_nm_by_polarisation": {"along b": 1.91, "at 18° from a": 2.11, "at 18° from c": 2.12}, "birefringence_at_long_wavelengths": 0.188, "birefringence_at_589_nm": 0.207, "abbe_number": 27, "onset_of_direct_absorption_at_1_per_μm_eV": 4.82, "onset_above_band_gap_eV": 0.07, "onset_of_direct_absorption_at_10_per_μm_eV": 5.13, "direct_absorption_at_589_nm_per_μm": 0, "efficiency_of_an_ideal_solar_cell_0.5_μm_thick_by_direct_absorption_percent": 0.0}, "measured": ["The measured optical gap is 3.9 eV, at room temperature, by optical absorption, taken here to be of the form with space group P2_1 (quoted by Liang et al., Progress in Materials Science, 2023).", "A measured optical gap includes the effect of vibrations, which usually narrow it, by as much as 1 eV in the widest gaps. The exciton's binding lowers it too, and only some calculations include that. It can lie above a calculated one where the gap is indirect or forbidden, or where it is read from a Tauc plot, which depends on the kind of transition that is assumed."], "ground_state": {"method": "r²SCAN", "program": "dft", "energy_above_hull_meV_per_atom": 0, "magnetic_order": "none"}, "notes_on_the_results": {"notes": ["Every transition is moved up by 1.02 eV, which makes the least direct gap 4.79 eV, as in HSE06. The band gap in HSE06 is 4.75 eV, and without phonons nothing is absorbed between the two.", "The transition across r²SCAN's least direct gap, at a point near k = (0.39, 0.06, 0.01), is weak: its Kane energy 2|p|²/m is 0.09 eV, as a mean over polarisations. The first transition at that point whose mean Kane energy is 1 eV or more lies 0.81 eV higher.", "Some polarisation reaches 1 per μm at 4.79 eV, and at 4.97 eV all of them do, a spread of 0.18 eV. The first polarisation lies at 8° from c and the last along b, 90° apart.", "Up to 12 eV, the mean ε₂, smoothed, has a peak of 5.7 at 7.2 eV.", "Spin–orbit coupling, which is left out, narrows the least direct gap by 0.07 eV, and may move the onsets by as much.", "The onsets share the error of HSE06's gap. In our tests on crystals other than halides to which it gave 4 to 6 eV, HSE06 missed 14 measured band gaps by 0.4 eV on average, nearly always too narrow, and 28 edges of absorption by as much, either way."]}, "run_times": {"this_property": ["HSE06 single point with band energies (18 atoms, 18 k-points, bands at 11 k-points): 46 s on 16 vCPUs (AMD EPYC).", "r²SCAN single point with independent-particle optics, 2 runs (18 atoms, 64 k-points): 66 s (1 k-point for the optics, 33 empty bands) and 20 min (57 empty bands) on 4 vCPUs (AMD EPYC).", "Together these used 95 vCPU-minutes."]}}